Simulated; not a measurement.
{"formula": "ThCmO4", "space_group": "I4_1/amd", "property": "refractive index and optical absorption", "method": {"name": "r²SCAN by independent particles, moved to HSE06's gap, without excitons, local fields, phonons or spin–orbit coupling", "program": "dft", "known_error": "We have no test on magnets, and in our tests on 54 other crystals with direct gaps over 1.2 eV, it missed the refractive index measured below the gap by 3% on average."}, "notes": ["The onsets share the error of HSE06's gap. In our tests on four magnetic dioxides of actinides, HSE06 missed the measured gap by 0.3 eV on average.", "Coordinates of k are in the reciprocal axes of the conventional cell.", "The remaining notes are on the crystal's structure and ground state.", "Nearly all the compounds of Cm from which the hull is built are copies of like elements' compounds, so a missing competing phase is likelier than usual.", "A partly filled 5f shell has several states in r²SCAN, and a calculation can end in one that is up to 0.1 eV per atom above the lowest, with another gap and another ranking of the magnetic orders.", "The ground state's moments on curium are the spins alone, without the orbital moments that spin–orbit coupling brings. The real moments on curium, and their order, may be quite different, or they may vanish.", "r²SCAN puts the filled 5f levels of curium too high and the empty ones too low, so the real gap may be much wider than r²SCAN's, as it was by 1.5 to 2 eV in our tests of three dioxides.", "r²SCAN can choose the wrong magnetic order, or give one to a crystal that really has none."], "caution": "Some of these results are doubtful; see the notes after them.", "structure": {"origin_choice": 2, "cell": {"a": 5.503, "c": 11.015}, "sites": [["Th", "4a", 0, 0.75, 0.125], ["Cm", "4b", 0, 0.25, 0.375], ["O", "16f", 0.2557, 0, 0]], "relaxed_in": "r²SCAN", "starting_structure": "a guess, made by putting other elements into another crystal's structure, with its cell estimated from like compounds, by learned potentials and a fit to DFT's volumes"}, "values": {"refractive_index_at_long_wavelengths": 2.4, "electronic_permittivity": 5.77, "refractive_index_at_589_nm": 2.54, "refractive_index_at_589_nm_by_polarisation": {"across c": 2.62, "along c": 2.37}, "birefringence_at_long_wavelengths": 0.034, "birefringence_at_589_nm": 0.242, "abbe_number": null, "onset_of_direct_absorption_at_1_per_μm_eV": 1.51, "onset_above_band_gap_eV": 0.18, "onset_of_direct_absorption_at_10_per_μm_eV": 2.93, "direct_absorption_at_589_nm_per_μm": 7.4, "efficiency_of_an_ideal_solar_cell_0.5_μm_thick_by_direct_absorption_percent": 27.5}, "ground_state": {"method": "r²SCAN", "program": "dft", "energy_above_hull_meV_per_atom": 22, "magnetic_order": "antiferromagnetic"}, "notes_on_the_results": {"notes": ["Every transition is moved up by 0.95 eV, which makes the least direct gap 1.45 eV, as in HSE06. The band gap in HSE06 is 1.33 eV, and without phonons nothing is absorbed between the two.", "The transition across r²SCAN's least direct gap, at a point near k = (0.58, 0, 0), is forbidden or nearly so: its Kane energy 2|p|²/m is under 0.01 eV. No transition at that point up to 3.0 eV higher has a mean Kane energy of 1 eV.", "Some polarisation reaches 1 per μm at 1.46 eV, and at 1.54 eV all of them do, a spread of 0.08 eV. By axis, it is first reached at 1.54 eV across c and 1.46 eV along c.", "Up to 8 eV, the mean ε₂, smoothed by 0.1 eV, has peaks of 1.8 at 2.2 eV, 3.1 at 3.0 eV, 2.9 at 3.9 eV and 3.8 at 4.7 eV.", "Light of 589 nm lies above the direct gap, so the index there is the real part of a complex one, which we haven't tested and which can change fast with the wavelength. The mean index doesn't rise from 656 nm to 486, where it is 2.57 and 2.38, so it has no Abbe number.", "Sunlight (AM1.5G) offers 35.3 mA/cm² above the band gap of 1.33 eV, of which a film 500 nm thick on a mirror, with no reflection at its front, absorbs 29.1 by direct transitions. With only the radiative loss of a perfect absorber with that gap, a film's efficiency would be 27.5%. That is as uncertain as the absorption near the edge.", "The shift exceeds the gap that it corrects, so the strength of the absorption near the edge is uncertain. Where that absorption is strong, the index is uncertain too, even at long wavelengths. In a magnet one shift for all transitions is crude, and those within an ion's own shell, which colour many such crystals, are missing. If p, d or f levels of Cm form a band edge, spin–orbit coupling mixes them, which can brighten a weak or forbidden transition, though not one that parity forbids, and can shrink the spread between polarisations. r²SCAN misplaces the f levels of Cm, so the transitions from or to them are unreliable."]}, "run_times": {"this_property": ["HSE06 single point with band energies, 2 runs (12 atoms, 75 k-points, bands at 5 k-points, spin-polarised): 3.7 to 4.8 min each on 16 vCPUs (Intel Xeon).", "PBEsol+U single point, 2 runs (12 atoms, 16 k-points, spin-polarised): 18 to 19 s each on 4 vCPUs (Intel Xeon).", "PBEsol+U search for the lowest filling of the orbitals (12 atoms, 16 k-points, spin-polarised, light settings): 8 s on 4 vCPUs (Intel Xeon).", "r²SCAN single point with independent-particle optics, 2 runs (12 atoms, 245 k-points, spin-polarised): 95 s (1 k-point for the optics, 64 empty bands) and 15 min (85 empty bands, k·p interpolation between the k-points) on 4 vCPUs (Intel Xeon).", "Together these used 3.4 vCPU-hours."]}}